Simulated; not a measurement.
{"formula": "CsAgPuCl6", "space_group": "P-31c", "property": "magnetic ordering temperature, exchange couplings and magnons", "method": {"name": "r²SCAN+U (U = 1 eV on Pu) fit to collinear orders' energies, with a classical Monte Carlo", "program": "The DFT code and UppASD 6.0.2", "known_error": "Our tests had too few crystals with such spins to give its error."}, "notes": ["These values belong to the calculated collinear order, which may well not be the real one, and another order would have others.", "The couplings are from the energies of collinear orders, with the relaxed crystal held. 9 runs were made, in cells of up to 36 atoms. The k-meshes have 15 to 48 points. The order's distortion, which is averaged out of the structure, is left out of these runs too. It lowers the calculated order, so the model can understate that order's stability and its ordering temperature.", "The Curie–Weiss temperature is much rougher than an ordering temperature, and can have the wrong sign where couplings compete.", "With the same couplings, quantum spins S would have mean-field and Curie–Weiss temperatures (S + 1)/S times as large as these classical ones.", "With a U the couplings and magnons may still be too strong. Classical spins order too low, which can hide that in the temperature.", "The remaining notes are on the crystal's structure and ground state.", "An order of f orbitals can distort a crystal far more here than it really does.", "r²SCAN+U can choose the wrong magnetic order, or give one to a crystal that really has none."], "caution": "Some of these results are doubtful; see the notes after them.", "values": {"curie_temperature_K": null}, "structure": {"cell": {"a": 6.913, "c": 15.819}, "sites": [["Cs", "2b", 0, 0, 0], ["Ag", "2c", "1/3", "2/3", 0.25], ["Pu", "2d", "2/3", "1/3", 0.25], ["Cl", "12i", 0.0153, 0.3682, 0.6541]], "relaxed_in": "r²SCAN+U (U = 1 eV on Pu)", "starting_structure": "a calculated one from the Alexandria database"}, "ground_state": {"method": "r²SCAN+U", "program": "dft", "energy_above_hull_meV_per_atom": 27, "magnetic_order": "ferromagnetic", "kind_of_order_is_decided_in_this_method": false}, "notes_on_the_results": {"notes": ["Because of the f moments of Pu, none of the figures below is given as a value.", "They are fitted to E = −Σ J e·e over pairs of unit vectors, so a positive J favours parallel spins. There are 2 couplings, out to 8.9 Å, which take in those of longer bonds. Of the couplings, 1 is too small to tell from none, and taken as none. The fit misses the energies by 0.00 meV per spin, where those energies span 0.38 meV per spin. The spins are Pu 4.0 μB, by the orders' net moments. Spin–orbit coupling is left out, and the functional describes the f moments of Pu badly, so what follows may be far from the truth.", "The chief couplings in meV, each with the first atom's number of such neighbours: Pu–Pu +0.09 (6 at 6.91 Å).", "All of one atom's couplings add up to: Pu +0.56 meV.", "In the model this order is stable against every small turn, so no spiral, canting or other order lies lower.", "In a classical Monte Carlo (UppASD) it orders at 1.1 K, against 2.2 K in mean field. In one direction its order has next to no stiffness, since its layers or chains are hardly coupled or since couplings cancel, and a lone layer or chain of such spins never quite orders. So the Monte Carlo's figure is only an estimate: the temperature at which the order spreads across the finite sample that was simulated, or across one of its layers. Whether and where the real crystal orders would depend on its anisotropy and on quantum fluctuations, which are left out. The Curie–Weiss temperature is +2.2 K for these classical spins.", "Magnons, by UppASD's linear spin-wave theory without anisotropy: their band is 0.42 meV wide, and some spins twist almost freely, at least in one direction, so no stiffness is given for the long waves.", "The remaining notes are on the crystal's structure and ground state.", "The ground state's moments on plutonium are the spins alone, without the orbital moments that spin–orbit coupling brings. The real moments on plutonium, and their order, may be quite different, or they may vanish.", "The magnetic order is undecided, since the lowest states are too close to rank with confidence.", "An order of the f orbitals strains the crystal by up to 1.4% and shifts atoms by up to 0.06 Å, which is averaged out in the structure that is given."]}, "run_times": {"this_property": ["r²SCAN+U single point, 9 runs (spin-polarised): from 58 s (18 atoms, 48 k-points) to 3.4 min (36 atoms, 25 k-points) on 16 vCPUs, summing to 17 min.", "UppASD, classical Heisenberg Monte Carlo temperature scan with the model's ground state and spin waves (2 spins and 6 couplings per cell, supercells of some thousands of spins): 31 s on 16 vCPUs (AMD EPYC).", "Together these used 4.7 vCPU-hours."]}}